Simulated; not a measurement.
{"formula": "Li3Ag3ZnF8", "space_group": "R-3m", "property": "effective masses", "method": {"name": "r²SCAN without spin–orbit coupling or phonons, as the bare bands' conductivity masses, averaged over each edge's carriers at 300 K", "program": "The DFT code and BoltzTraP2 26.3.1", "known_error": "We have no test on bands as narrow as its holes', whose masses depend strongly on the functional, and whose real carriers often hop as small polarons, while in our tests the electrons' masses of 12 semiconductors were 8% off HSE06's."}, "notes": ["A carrier's mass is the harmonic mean over directions.", "The distance to the next band is the least at one k-point, among the states within 0.1 eV of the edge.", "Spin–orbit coupling splits a degenerate valence top, and can make the holes' density-of-states mass lighter.", "The remaining notes are on the crystal's structure and ground state.", "r²SCAN puts Cu's and Ag's filled d levels too high, so such a compound's gap is typically 1 to 2 eV too narrow, and can close."], "structure": {"cell": {"a": 5.929, "c": 17.345}, "sites": [["Li", "9d", 0.5, 0, 0.5], ["Ag", "9e", 0.5, 0, 0], ["Zn", "3b", 0, 0, 0.5], ["F", "6c", 0, 0, 0.2276], ["F", "18h", 0.1642, 0.8358, 0.5638]], "relaxed_in": "r²SCAN", "starting_structure": "a calculated one from the Alexandria database"}, "values": {"electron_mass_mₑ": 0.72, "electron_masses_by_direction_mₑ": {"in the ab plane": 0.8, "along c": 0.61}, "electron_density_of_states_mass_mₑ": 0.71, "effective_density_of_conduction_states_at_300_K_per_cm3": 1.5e+19, "conduction_bottom_at": "Γ", "distance_to_the_next_conduction_band_eV": 3.4, "hole_mass_mₑ": 6.1, "hole_masses_by_direction_mₑ": {"in the ab plane": 10, "along c": 3.3}, "hole_density_of_states_mass_mₑ": 14, "effective_density_of_valence_states_at_300_K_per_cm3": 1.4e+21, "valence_top_at": "Γ", "distance_to_the_next_valence_band_eV": 0.0}, "ground_state": {"method": "r²SCAN", "program": "dft", "energy_above_hull_meV_per_atom": 33, "magnetic_order": "none"}, "notes_on_the_results": {"notes": ["Two bands meet at the valence top, to within 5 meV.", "The remaining notes are on the crystal's structure and ground state.", "The crystal's relaxation began in space group C2/m with 15 atoms in the primitive cell, and ended within 0.03 Å of the higher symmetry of space group R-3m."]}, "run_times": {"this_property": ["r²SCAN single point with band energies, 5 runs (15 atoms, 60 k-points): from 6 s (bands at 86 k-points) to 20 s (bands at 320 k-points) on 16 vCPUs (Intel Xeon), summing to 71 s.", "BoltzTraP2, band interpolation and Boltzmann transport (15 atoms, 10 bands, 612 irreducible k-points): 7 s on 4 vCPUs (AMD EPYC).", "Together these used 19 vCPU-minutes."]}}